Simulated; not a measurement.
{"formula": "Li6FeV3(PO4)6", "space_group": "P1", "property": "electric field gradients and quadrupole couplings", "method": {"name": "r²SCAN+U (U = 2.5 eV on Fe and 1 eV on V)", "program": "dft", "known_error": "In our tests on 74 crystals, none a known magnet or with a U, 83 quadrupole couplings lay typically 10% from the measured ones, but small ones can be far off, and in four salts with nearly degenerate d orbitals Fe's Mössbauer splittings were mostly 1.6 to 3 times too large."}, "notes": ["The gradients are for atoms at rest. Vzz is the tensor's principal value of largest size. A coupling is the size of eQVzz/h, for the isotope's tabulated quadrupole moment Q (Stone, IAEA, INDC(NDS)-0833, 2021). A site's number counts its element's sites in the structure's order.", "The gradients are those of the magnetic state, whose order, uneven filling of the orbitals or slight distortion can give a site a gradient or an asymmetry that the structure's symmetry forbids. Where it makes a site's atoms differ, the largest is given. An NQR line leaves out the hyperfine field of that order, which would split it.", "The remaining notes are on the crystal's structure and ground state.", "In our tests on oxides, the gap in r²SCAN with a U missed measured ones by 0.5 eV on average, and was about as often too wide as too narrow.", "r²SCAN+U can choose the wrong magnetic order, or give one to a crystal that really has none."], "caution": "Some of these results are doubtful; see the notes after them.", "structure": {"cell": {"a": 8.423, "b": 8.448, "c": 8.575, "alpha": 119.05, "beta": 90.54, "gamma": 118.42}, "sites": [["Li", "1a", 0, 0, 0], ["Li", "1a", 0.0293, 0.3629, 0.9228], ["Li", "1a", 0.1087, 0.7518, 0.3614], ["Li", "1a", 0.4887, 0.0088, 0.2517], ["Li", "1a", 0.5684, 0.3976, 0.6906], ["Li", "1a", 0.6003, 0.7592, 0.6158], ["Fe", "1a", 0.9452, 0.5922, 0.6681], ["V", "1a", 0.1608, 0.1621, 0.4488], ["V", "1a", 0.4349, 0.5966, 0.1658], ["V", "1a", 0.6539, 0.1661, 0.9427], ["P", "1a", 0.0434, 0.3711, 0.2565], ["P", "1a", 0.253, 0.1043, 0.7836], ["P", "1a", 0.3425, 0.6533, 0.8301], ["P", "1a", 0.5526, 0.3885, 0.3575], ["P", "1a", 0.7477, 0.0971, 0.5478], ["P", "1a", 0.8472, 0.6622, 0.0654], ["O", "1a", 0.0352, 0.8513, 0.2229], ["O", "1a", 0.1224, 0.9147, 0.802], ["O", "1a", 0.1178, 0.2502, 0.2838], ["O", "1a", 0.1334, 0.58, 0.7887], ["O", "1a", 0.1844, 0.0297, 0.5782], ["O", "1a", 0.1893, 0.5453, 0.2245], ["O", "1a", 0.2366, 0.2931, 0.9231], ["O", "1a", 0.3595, 0.4647, 0.6916], ["O", "1a", 0.4081, 0.7274, 0.0356], ["O", "1a", 0.4057, 0.2136, 0.3886], ["O", "1a", 0.4614, 0.1754, 0.821], ["O", "1a", 0.4784, 0.5108, 0.332], ["O", "1a", 0.475, 0.8436, 0.8134], ["O", "1a", 0.5599, 0.9073, 0.3903], ["O", "1a", 0.6006, 0.2582, 0.1908], ["O", "1a", 0.6742, 0.6471, 0.1232], ["O", "1a", 0.7193, 0.5702, 0.5438], ["O", "1a", 0.7464, 0.299, 0.6024], ["O", "1a", 0.7537, 0.0728, 0.7157], ["O", "1a", 0.8415, 0.6863, 0.8977], ["O", "1a", 0.848, 0.4594, 0.0101], ["O", "1a", 0.8764, 0.1893, 0.0711], ["O", "1a", 0.9208, 0.1116, 0.4901], ["O", "1a", 0.996, 0.5031, 0.4235]], "relaxed_in": "r²SCAN+U (U = 2.5 eV on Fe and 1 eV on V)", "starting_structure": "a calculated one from the Alexandria database"}, "values": {"sites": {"Li1": {"Vzz_1e21_V_per_m2": -0.141, "asymmetry": 0.9, "isotope": "7Li", "quadrupole_coupling_size_MHz": 0.136, "highest_NQR_line_MHz": 0.077}, "Li2": {"Vzz_1e21_V_per_m2": -0.161, "asymmetry": 0.52, "isotope": "7Li", "quadrupole_coupling_size_MHz": 0.156, "highest_NQR_line_MHz": 0.081}, "Li3": {"Vzz_1e21_V_per_m2": 0.22, "asymmetry": 0.63, "isotope": "7Li", "quadrupole_coupling_size_MHz": 0.213, "highest_NQR_line_MHz": 0.113}, "Li4": {"Vzz_1e21_V_per_m2": 0.21, "asymmetry": 0.63, "isotope": "7Li", "quadrupole_coupling_size_MHz": 0.207, "highest_NQR_line_MHz": 0.11}, "Li5": {"Vzz_1e21_V_per_m2": -0.16, "asymmetry": 0.51, "isotope": "7Li", "quadrupole_coupling_size_MHz": 0.155, "highest_NQR_line_MHz": 0.081}, "Li6": {"Vzz_1e21_V_per_m2": -0.138, "asymmetry": 0.76, "isotope": "7Li", "quadrupole_coupling_size_MHz": 0.133, "highest_NQR_line_MHz": 0.073}, "Fe": {"Vzz_1e21_V_per_m2": 2.54, "asymmetry": 0.8}, "V1": {"Vzz_1e21_V_per_m2": -7.91, "asymmetry": 0.34, "Vzz_axis": "towards a neighbouring O", "isotope": "51V", "quadrupole_coupling_size_MHz": 9.94, "highest_NQR_line_MHz": 2.11}, "V2": {"Vzz_1e21_V_per_m2": -7.82, "asymmetry": 0.35, "Vzz_axis": "towards a neighbouring O", "isotope": "51V", "quadrupole_coupling_size_MHz": 9.84, "highest_NQR_line_MHz": 2.08}, "V3": {"Vzz_1e21_V_per_m2": 6.91, "asymmetry": 0.72, "Vzz_axis": "at 56° to its shortest bond (to O)", "isotope": "51V", "quadrupole_coupling_size_MHz": 8.69, "highest_NQR_line_MHz": 1.76}, "P1": {"Vzz_1e21_V_per_m2": 1.02, "asymmetry": 0.45}, "P2": {"Vzz_1e21_V_per_m2": 0.81, "asymmetry": 0.51}, "P3": {"Vzz_1e21_V_per_m2": 0.76, "asymmetry": 0.58}, "P4": {"Vzz_1e21_V_per_m2": 1.07, "asymmetry": 0.82}, "P5": {"Vzz_1e21_V_per_m2": -0.83, "asymmetry": 0.37}, "P6": {"Vzz_1e21_V_per_m2": -0.82, "asymmetry": 0.4}, "O1": {"Vzz_1e21_V_per_m2": 9.07, "asymmetry": 0.22, "isotope": "17O", "quadrupole_coupling_size_MHz": 5.62, "highest_NQR_line_MHz": 1.67}, "O2": {"Vzz_1e21_V_per_m2": 9.6, "asymmetry": 0.19, "isotope": "17O", "quadrupole_coupling_size_MHz": 5.94, "highest_NQR_line_MHz": 1.77}, "O3": {"Vzz_1e21_V_per_m2": 9.47, "asymmetry": 0.35, "isotope": "17O", "quadrupole_coupling_size_MHz": 5.86, "highest_NQR_line_MHz": 1.72}, "O4": {"Vzz_1e21_V_per_m2": 9.42, "asymmetry": 0.42, "isotope": "17O", "quadrupole_coupling_size_MHz": 5.83, "highest_NQR_line_MHz": 1.69}, "O5": {"Vzz_1e21_V_per_m2": 8.9, "asymmetry": 0.26, "isotope": "17O", "quadrupole_coupling_size_MHz": 5.51, "highest_NQR_line_MHz": 1.63}, "O6": {"Vzz_1e21_V_per_m2": 9.11, "asymmetry": 0.43, "isotope": "17O", "quadrupole_coupling_size_MHz": 5.64, "highest_NQR_line_MHz": 1.64}, "O7": {"Vzz_1e21_V_per_m2": 8.75, "asymmetry": 0.45, "isotope": "17O", "quadrupole_coupling_size_MHz": 5.42, "highest_NQR_line_MHz": 1.57}, "O8": {"Vzz_1e21_V_per_m2": 8.76, "asymmetry": 0.46, "isotope": "17O", "quadrupole_coupling_size_MHz": 5.42, "highest_NQR_line_MHz": 1.57}, "O9": {"Vzz_1e21_V_per_m2": 8.86, "asymmetry": 0.26, "isotope": "17O", "quadrupole_coupling_size_MHz": 5.48, "highest_NQR_line_MHz": 1.62}, "O10": {"Vzz_1e21_V_per_m2": 9.17, "asymmetry": 0.43, "isotope": "17O", "quadrupole_coupling_size_MHz": 5.68, "highest_NQR_line_MHz": 1.65}, "O11": {"Vzz_1e21_V_per_m2": 9.24, "asymmetry": 0.33, "isotope": "17O", "quadrupole_coupling_size_MHz": 5.72, "highest_NQR_line_MHz": 1.68}, "O12": {"Vzz_1e21_V_per_m2": 9.39, "asymmetry": 0.33, "isotope": "17O", "quadrupole_coupling_size_MHz": 5.81, "highest_NQR_line_MHz": 1.71}, "O13": {"Vzz_1e21_V_per_m2": 9.34, "asymmetry": 0.17, "isotope": "17O", "quadrupole_coupling_size_MHz": 5.78, "highest_NQR_line_MHz": 1.72}, "O14": {"Vzz_1e21_V_per_m2": 9.08, "asymmetry": 0.22, "isotope": "17O", "quadrupole_coupling_size_MHz": 5.62, "highest_NQR_line_MHz": 1.67}, "O15": {"Vzz_1e21_V_per_m2": 9.64, "asymmetry": 0.2, "isotope": "17O", "quadrupole_coupling_size_MHz": 5.97, "highest_NQR_line_MHz": 1.78}, "O16": {"Vzz_1e21_V_per_m2": 10.2, "asymmetry": 0.17, "isotope": "17O", "quadrupole_coupling_size_MHz": 6.28, "highest_NQR_line_MHz": 1.87}, "O17": {"Vzz_1e21_V_per_m2": 9.07, "asymmetry": 0.33, "isotope": "17O", "quadrupole_coupling_size_MHz": 5.61, "highest_NQR_line_MHz": 1.65}, "O18": {"Vzz_1e21_V_per_m2": 9.12, "asymmetry": 0.29, "isotope": "17O", "quadrupole_coupling_size_MHz": 5.65, "highest_NQR_line_MHz": 1.67}, "O19": {"Vzz_1e21_V_per_m2": 8.75, "asymmetry": 0.17, "isotope": "17O", "quadrupole_coupling_size_MHz": 5.42, "highest_NQR_line_MHz": 1.62}, "O20": {"Vzz_1e21_V_per_m2": 8.75, "asymmetry": 0.19, "isotope": "17O", "quadrupole_coupling_size_MHz": 5.42, "highest_NQR_line_MHz": 1.61}, "O21": {"Vzz_1e21_V_per_m2": 8.98, "asymmetry": 0.19, "isotope": "17O", "quadrupole_coupling_size_MHz": 5.56, "highest_NQR_line_MHz": 1.66}, "O22": {"Vzz_1e21_V_per_m2": 9.07, "asymmetry": 0.35, "isotope": "17O", "quadrupole_coupling_size_MHz": 5.61, "highest_NQR_line_MHz": 1.64}, "O23": {"Vzz_1e21_V_per_m2": 10.2, "asymmetry": 0.16, "isotope": "17O", "quadrupole_coupling_size_MHz": 6.32, "highest_NQR_line_MHz": 1.89}, "O24": {"Vzz_1e21_V_per_m2": 10.0, "asymmetry": 0.25, "isotope": "17O", "quadrupole_coupling_size_MHz": 6.19, "highest_NQR_line_MHz": 1.83}}}, "ground_state": {"method": "r²SCAN+U", "program": "dft", "energy_above_hull_meV_per_atom": 25, "magnetic_order": "ferrimagnetic", "kind_of_order_is_decided_in_this_method": false}, "notes_on_the_results": {"notes": ["By Löwdin's projections, V1's d orbitals hold 3.16 electrons, and dxy + dx²−y² − (dxz + dyz)/2 − dz² is −0.69, with z along the axis of Vzz; V2's d orbitals hold 3.16 electrons, and dxy + dx²−y² − (dxz + dyz)/2 − dz² is −0.68, with z along the axis of Vzz; V3's d orbitals hold 3.15 electrons, and dxy + dx²−y² − (dxz + dyz)/2 − dz² is +0.50, with z along the axis of Vzz. These counts move charge from anions to cations, so they compare only between sites with like neighbours, and to about 0.03 electron. A positive imbalance makes Vzz more positive, but uneven p orbitals, which aren't counted, often outweigh it.", "Where the asymmetry is near 1, Vzz's sign and axis say little.", "The remaining notes are on the crystal's structure and ground state.", "The magnetic order is undecided, since the lowest states are too close to rank with confidence.", "The gap depends on the order: in r²SCAN+U and on the same k-points, another state, with opposed spins and no net moment, has a gap that is 0.09 eV wider.", "The electrons with a U may settle in several states, and this is the lowest that a search found in this cell."]}, "run_times": {"this_property": ["r²SCAN+U single point with electric field gradients (40 atoms, 120 k-points, spin-polarised): 7.0 min on 16 vCPUs (Intel Xeon).", "r²SCAN+U single point (40 atoms, 120 k-points, spin-polarised): 6.0 min on 16 vCPUs (Intel Xeon).", "Together these used 3.5 vCPU-hours."]}}